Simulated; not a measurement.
{"formula": "RuP4", "space_group": "P-1", "property": "surface energy and band edges", "of": {"face": "(1 1 1)", "termination": "P, with P at 0.19 Å and Ru at 0.57 Å beneath it as cut"}, "method": {"name": "r²SCAN on a slab, with HSE06 for the band edges that are marked so", "program": "dft", "known_error": "In our tests on ten faces, ionisation energies were on average 0.4 eV off in HSE06 and 0.8 in r²SCAN, and up to 1.1 and 1.7 too low (MgO), and seven faces' affinities 0.3 and 0.4 eV off on average, and up to 0.9 and 1.2; the surface energy is untested."}, "notes": ["The band edges given are the crystal's own.", "Broken P–P bonds may be left dangling, and a face that rebonds can have a far lower energy and other band edges.", "The surface stress is rough: in our test on one face of a metal, it went from 0.8 to 1.9 N/m with the mesh and the thickness.", "The cut breaks 7.3 Ru–P (2.34 to 2.42 Å) and 3.6 P–P (2.20 to 2.21 Å) bonds per nm², for the two new faces together.", "The slab is bare and stoichiometric. A learned potential (PET-OMat) chose its cut and starting positions, from which r²SCAN relaxed it, with its middle held. A reconstruction may have been missed.", "The remaining notes are on the crystal's structure and ground state.", "The gap in r²SCAN is typically 20 to 30% too narrow, by our tests."], "caution": "Some of these results are doubtful; see the notes after them.", "values": {"surface_energy_J_per_m2": 1.24, "ionisation_energy_eV": 5.36, "electron_affinity_eV": 4.05, "ionisation_energy_hse06_eV": 5.65, "electron_affinity_hse06_eV": 3.72, "work_function_eV": 5.15, "gap_at_face_eV": 0.0, "tensile_surface_stress_averaged_over_directions_N_per_m": 0.4, "outer_atoms_move_out_from_slab_middle_A": {"P": 0.03}}, "structure": {"cell": {"a": 4.732, "b": 7.17, "c": 7.548, "alpha": 111.1, "beta": 90.37, "gamma": 100.52}, "sites": [["Ru", "1a", 0, 0, 0], ["Ru", "2i", 0.0587, 0.6265, 0.3291], ["P", "2i", 0.1787, 0.1616, 0.7849], ["P", "2i", 0.2059, 0.7042, 0.8759], ["P", "2i", 0.273, 0.4272, 0.4508], ["P", "2i", 0.3409, 0.914, 0.5625], ["P", "2i", 0.3912, 0.1691, 0.2316], ["P", "2i", 0.4016, 0.6317, 0.0993]], "relaxed_in": "r²SCAN", "starting_structure": "a measured one from the Crystallography Open Database", "slab": {"atoms": 90, "thickness_A": 17.0, "surface_cell": {"a": 8.93, "b": 9.28, "gamma": 96.5}}}, "ground_state": {"method": "r²SCAN", "program": "dft", "energy_above_hull_meV_per_atom": 0, "magnetic_order": "none"}, "notes_on_the_results": {"notes": ["The face has states of its own at the Fermi level. Moments or a larger reconstruction could open a gap and lower the energy.", "The band edges in HSE06 rest on its gap for the crystal, of 1.92 eV. In our tests on eight semiconductors of Ru or Ir, HSE06's gaps were 0.3 eV wider than measured on average, and r²SCAN's were the nearer in six.", "HSE06 was run on a mesh that is coarse for a slab with no gap, so its band edges are less sure."]}, "run_times": {"this_property": ["The learned potential PET-OMat, first guess at the structure, which DFT may not use (15 atoms): 8 s on 4 vCPUs (AMD EPYC).", "The learned potential PET-OMat, screening and relaxations of candidate slabs, 3 runs (at most 128 atoms): from 89 s (1 face) to 10 min (18 faces) on 16 vCPUs (AMD EPYC), summing to 14 min.", "r²SCAN relaxation in a fixed cell, 8 runs (cell with vacuum): from 26 s (60 atoms, 4 k-points, 7 steps) to 1.9 min (90 atoms, 20 k-points, 7 steps) on 16 vCPUs (AMD EPYC), summing to 10 min.", "r²SCAN single point, 12 runs: from 14 s (60 atoms, 9 k-points, cell with vacuum) to 2.7 min (90 atoms, 42 k-points, cell with vacuum) on 16 vCPUs, summing to 13 min.", "HSE06 single point with band energies (15 atoms, 72 k-points, bands at 8 k-points): 39 s on 16 vCPUs (AMD EPYC).", "r²SCAN single point with band energies, 2 runs (15 atoms, bands at 1 k-point): 10 s (40 k-points) and 15 s (72 k-points) on 4 vCPUs (AMD EPYC).", "r²SCAN single point with band energies (135 atoms, 8 k-points, bands at 14 k-points, cell with vacuum): 3.5 min on 16 vCPUs (AMD EPYC).", "HSE06 single point, 2 runs (60 atoms, 9 k-points, cell with vacuum): 2.9 to 3.4 h each on 16 vCPUs (AMD EPYC).", "HSE06 single point (90 atoms, 4 k-points, cell with vacuum): 2.2 h on 32 vCPUs (AMD EPYC).", "Together these used 183 vCPU-hours.", "These runs were for 3 cuts of its faces together."]}}